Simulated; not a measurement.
{"material": "PtSn on β-Ga₂O₃(100)", "family": "contacts to zinc oxide and gallium oxide", "design": {"semiconductor": "beta-Ga2O3", "face": "(100)", "contact": "PtSn"}, "name": "PtSn on β-Ga₂O₃(100)", "semiconductor": "beta-Ga2O3", "semiconductor_face": "(100)", "contact": "PtSn", "contact_structure": "relaxed from COD 1539840", "contact_space_group": "P6_3/mmc", "spin": "none, so any magnetic order is left out", "terminating_element": null, "segregated_element": null, "method": "Periodic cells of alternating semiconductor and contact, each with two interfaces and its own orientation of the contact, which takes the strain. The learned potential PET-MAD chose each cell's endings and arrangement. The DFT code then relaxed all but the semiconductor's middle in r²SCAN (PAW, 480 eV). A barrier joins r²SCAN's Fermi level to the bulk's HSE06 band edges through the electrostatic potential in that middle. It and the interface energy are means of the cell's two interfaces. The interface energy is against the bulk semiconductor and the strained contact, whose strain energy is the learned potential's, at the chemical potentials given, which are in the middle of any range that is left free, and against the pure element for any added atoms. That with no reservoir has each cell at the potentials that favour it least, of those that the two crystals allow. A relaxation has settled once its forces are under 0.12 eV/Å and the next step promises under 0.03 eV, or once they are under 0.35 eV/Å and two steps have gained under 0.03 eV.", "check_against_measurements": {"summary": "This method failed its comparison with measurements on such contacts. Against published electron barriers of 28 contacts on ZnO and β-Ga₂O₃, it was 0.57 eV off (root mean square), and 0.28 eV too low on average. The difference between two contacts was 0.75 eV off, which is worse than the 0.25 eV of predicting none, as it makes barriers vary with the metal far more than measured ones do. Compounds and interface energies are unchecked. That comparison came before the search was made to favour stoichiometric faces, and a rerun of most of its cases was still worse than predicting none. The calculated gaps of ZnO and β-Ga₂O₃ are only 2.50 and 4.19 eV, against a measured 3.35 (as quoted in Allen's thesis, University of Canterbury, 2008) and 4.88 (as quoted by Mock et al., Physical Review B 96, 245205, 2017), so hole barriers are probably too low. So these values are this method's, and aren't known to be a real contact's.", "properties": {}}, "notes": ["every interface is clean and at 0 K; the search lets the outer 3 to 4 Å of each crystal mix, which for a reactive metal can take up most or all of the contact, as that may be only 11 Å thick", "the search is short and can miss the lowest arrangement, and the barriers have no image lowering or band bending", "the k-mesh is shifted to leave out the zone's centre, so states at a band's very edge aren't sampled; a negative barrier means that the Fermi level lies in the band, and its size is rough", "in choosing the cells, any more or less O than a stoichiometric face has was priced at whichever end of the semiconductor's range of chemical potentials favours it least"], "caution": "Some of these results are doubtful; see the notes after them.", "electron_barrier_eV": 0.42, "hole_barrier_eV": 3.77, "hse06_band_gap_eV": 4.19, "interface_energy_J_per_m2": 1.5, "interface_energy_with_no_reservoir_J_per_m2": 1.77, "values_are": "means over the cells", "cells_without_a_result": 0, "barrier_standard_error_eV": 0.19, "barrier_standard_error_is": "from these cells' scatter", "chemical_potentials_against_the_elements_eV": {"Ga": -2.61, "O": -1.74, "Pt": -0.67, "Sn": -0.67}, "cells": [{"contact_face": "(10-11)", "contact_strains_percent": [2.4, -4.5], "area_angstrom2": 52.9, "formula": "Ga48O72Pt16Sn20", "electron_barrier_eV": 0.23, "hole_barrier_eV": 3.96, "interface_energy_J_per_m2": 1.58, "rough_electron_barriers_at_the_semiconductors_upper_and_lower_faces_from_the_field_in_its_middle_eV": [0.36, 0.09], "k_mesh": [4, 4, 1], "largest_force_eV_per_angstrom": 0.084, "relaxation_settled": true, "thickest_mixed_layer_angstrom": 0.0, "contact_atoms": 36, "contact_atoms_over_3.6_angstrom_from_the_semiconductors": 26, "structure_from_the_learned_potential": {"lattice_angstrom": [[3.038, 5.808, 0.0], [-6.077, 5.808, 0.0], [0.923, -2.392, 39.186]], "species": ["Sn", "Sn", "Pt", "Pt", "Pt", "Pt", "Sn", "Sn", "Sn", "Sn", "O", "O", "O", "O", "O", "O", "Ga", "Ga", "Ga", "Ga", "Ga", "Ga", "O", "O", "O", "O", "O", "O", "Ga", "Ga", "Ga", "Ga", "Ga", "Ga", "O", "O", "O", "O", "O", "O", "O", "O", "O", "O", "O", "O", "Ga", "Ga", "Ga", "Ga", "Ga", "Ga", "O", "O", "O", "O", "O", "O", "Ga", "Ga", "Ga", "Ga", "Ga", "Ga", "O", "O", "O", "O", "O", "O", "O", "O", "O", "O", "O", "O", "Ga", "Ga", "Ga", "Ga", "Ga", "Ga", "O", "O", "O", "O", "O", "O", "Ga", "Ga", "Ga", "Ga", "Ga", "Ga", "O", "O", "O", "O", "O", "O", "O", "O", "O", "O", "O", "O", "Ga", "Ga", "Ga", "Ga", "Ga", "Ga", "O", "O", "O", "O", "O", "O", "Ga", "Ga", "Ga", "Ga", "Ga", "O", "O", "O", "O", "O", "Ga", "O", "Pt", "Sn", "Sn", "Pt", "Sn", "Sn", "Pt", "Pt", "Sn", "Sn", "Pt", "Pt", "Sn", "Sn", "Pt", "Pt", "Sn", "Sn", "Pt", "Pt", "Sn", "Sn", "Pt", "Pt", "Sn", "Sn"], "cartesian_positions_angstrom": [[-1.322, 4.683, -16.321], [-4.376, 7.578, -16.296], [-1.058, 1.986, -16.512], [-4.107, 4.893, -16.472], [0.326, 6.227, -14.867], [-2.72, 9.106, -14.82], [-1.403, 2.491, -13.826], [-3.6, 4.508, -13.801], [-1.896, 6.911, -13.571], [1.146, 4.071, -13.603], [-1.528, 7.443, -11.123], [1.526, 4.235, -11.078], [-1.532, 1.671, -11.033], [-4.549, 7.497, -11.025], [-1.52, 10.003, -10.99], [-1.507, 4.204, -10.97], [-0.01, 2.91, -10.749], [-3.041, 8.746, -10.743], [-3.025, 2.959, -10.743], [-1.516, 5.838, -10.071], [1.519, 5.857, -10.092], [-4.555, 5.86, -10.089], [-0.002, 0.05, -9.064], [0.007, 5.873, -9.056], [-3.038, 5.882, -9.054], [0.007, 2.912, -8.868], [-3.048, 2.889, -8.866], [-3.036, 8.719, -8.867], [-1.519, 2.939, -7.823], [1.52, 2.941, -7.811], [-1.52, 8.752, -7.806], [-3.038, 5.768, -7.054], [0.001, 5.766, -7.053], [-3.039, 11.577, -7.057], [-1.519, 4.568, -7.024], [1.521, 4.568, -7.011], [-4.557, 4.571, -7.012], [1.521, 7.152, -6.904], [-4.556, 7.15, -6.902], [-1.519, 7.151, -6.899], [-3.037, 5.962, -5.074], [0.0, 0.154, -5.074], [0.0, 5.961, -5.075], [-3.038, 8.578, -4.931], [0.0, 2.77, -4.931], [0.0, 8.578, -4.931], [-1.519, 7.369, -4.864], [-4.557, 7.369, -4.864], [-1.519, 1.561, -4.864], [-3.038, 4.38, -4.054], [-3.038, 10.188, -4.054], [0.0, 4.38, -4.054], [-1.519, 4.423, -3.02], [-4.557, 4.423, -3.02], [1.519, 4.423, -3.02], [-1.519, 7.234, -2.931], [-4.557, 7.234, -2.931], [1.519, 7.234, -2.931], [0.0, 7.276, -1.897], [-3.038, 7.276, -1.897], [0.0, 1.469, -1.897], [-1.519, 4.288, -1.087], [-1.519, 10.096, -1.087], [1.519, 4.288, -1.087], [0.0, 3.079, -1.02], [-3.038, 3.079, -1.02], [-3.038, 8.886, -1.02], [0.0, 5.69, -0.913], [-3.038, 5.69, -0.913], [-3.038, 11.498, -0.913], [-1.519, 4.504, 0.913], [-4.557, 4.504, 0.913], [1.519, 4.504, 0.913], [-1.519, 7.116, 1.02], [-4.557, 7.116, 1.02], [1.519, 7.116, 1.02], [0.0, 5.907, 1.087], [-3.038, 5.907, 1.087], [0.0, 0.099, 1.087], [-1.519, 2.918, 1.897], [-1.519, 8.726, 1.897], [1.519, 2.918, 1.897], [0.0, 2.961, 2.931], [-3.038, 2.961, 2.931], [-3.038, 8.769, 2.931], [0.0, 5.772, 3.02], [-3.038, 5.772, 3.02], [-3.038, 11.58, 3.02], [1.519, 5.814, 4.054], [-1.519, 5.814, 4.054], [-4.557, 5.814, 4.054], [0.0, 2.826, 4.864], [0.0, 8.634, 4.864], [-3.038, 8.634, 4.864], [-4.557, 7.424, 4.931], [-1.519, 1.616, 4.931], [-1.519, 7.424, 4.931], [1.526, 4.234, 5.071], [-1.518, 4.234, 5.073], [-1.527, 10.042, 5.072], [-3.042, 3.061, 6.884], [-3.049, 8.845, 6.909], [0.014, 3.034, 6.906], [-0.001, 5.628, 6.987], [-3.05, 5.638, 7.031], [-3.028, 11.45, 7.046], [-1.519, 4.435, 7.049], [1.522, 4.434, 7.045], [-4.564, 4.435, 7.049], [-0.006, 7.261, 7.766], [-3.081, 7.258, 7.862], [0.053, 1.458, 7.882], [1.502, 7.306, 8.82], [-1.514, 7.293, 8.843], [-4.538, 7.301, 9.008], [1.505, 4.292, 9.03], [-1.508, 4.35, 9.039], [-1.517, 10.104, 9.044], [-3.051, 10.114, 10.038], [0.005, 4.353, 10.077], [-3.03, 4.37, 10.06], [1.52, 7.305, 10.682], [-1.502, 7.26, 10.704], [-0.102, 0.154, 10.865], [-0.004, 8.523, 10.958], [-2.978, 6.005, 10.991], [0.005, 5.982, 11.049], [-0.022, 2.747, 11.035], [-4.616, 7.174, 11.014], [-2.955, 8.595, 11.202], [-5.6, 6.194, 13.498], [-2.342, 9.292, 13.435], [0.708, 6.348, 13.567], [-2.651, 3.197, 13.68], [-3.042, 5.756, 13.836], [-0.056, 2.934, 13.842], [1.774, 4.438, 14.991], [-1.348, 7.346, 15.004], [-5.616, 6.086, 16.327], [-2.596, 3.17, 16.387], [-2.886, 5.849, 16.67], [0.182, 2.952, 16.661], [-3.17, 8.513, 16.83], [-0.147, 5.613, 16.834], [-1.439, 1.386, 18.13], [-4.486, 4.288, 18.139], [-2.724, 5.856, 19.444], [0.322, 2.952, 19.434], [0.008, 5.618, 19.643], [-3.032, 8.525, 19.651], [-0.321, 8.275, 19.889], [-3.344, 11.19, 19.872], [-4.613, 6.954, 21.149], [-1.593, 4.039, 21.14], [0.151, 5.64, 22.46], [-2.871, 8.549, 22.521]]}, "structure_relaxed_in_r2scan": {"lattice_angstrom": [[3.038, 5.808, 0.0], [-6.077, 5.808, 0.0], [0.973, -2.266, 39.189]], "species": ["Sn", "Sn", "Pt", "Pt", "Pt", "Pt", "Sn", "Sn", "Sn", "Sn", "O", "O", "O", "O", "O", "O", "Ga", "Ga", "Ga", "Ga", "Ga", "Ga", "O", "O", "O", "O", "O", "O", "Ga", "Ga", "Ga", "Ga", "Ga", "Ga", "O", "O", "O", "O", "O", "O", "O", "O", "O", "O", "O", "O", "Ga", "Ga", "Ga", "Ga", "Ga", "Ga", "O", "O", "O", "O", "O", "O", "Ga", "Ga", "Ga", "Ga", "Ga", "Ga", "O", "O", "O", "O", "O", "O", "O", "O", "O", "O", "O", "O", "Ga", "Ga", "Ga", "Ga", "Ga", "Ga", "O", "O", "O", "O", "O", "O", "Ga", "Ga", "Ga", "Ga", "Ga", "Ga", "O", "O", "O", "O", "O", "O", "O", "O", "O", "O", "O", "O", "Ga", "Ga", "Ga", "Ga", "Ga", "Ga", "O", "O", "O", "O", "O", "O", "Ga", "Ga", "Ga", "Ga", "Ga", "O", "O", "O", "O", "O", "Ga", "O", "Pt", "Sn", "Sn", "Pt", "Sn", "Sn", "Pt", "Pt", "Sn", "Sn", "Pt", "Pt", "Sn", "Sn", "Pt", "Pt", "Sn", "Sn", "Pt", "Pt", "Sn", "Sn", "Pt", "Pt", "Sn", "Sn"], "cartesian_positions_angstrom": [[-1.352, 4.639, -16.372], [-4.4, 7.535, -16.299], [-1.086, 1.929, -16.494], [-4.141, 4.845, -16.46], [0.261, 6.19, -14.898], [-2.772, 9.083, -14.808], [-1.408, 2.417, -13.839], [-3.594, 4.428, -13.82], [-1.967, 6.867, -13.615], [1.115, 4.076, -13.603], [-1.519, 7.471, -11.036], [1.542, 4.245, -11.013], [-1.529, 1.678, -10.97], [-4.538, 7.507, -10.962], [-1.517, 10.021, -10.936], [-1.505, 4.219, -10.908], [-0.004, 2.928, -10.771], [-3.03, 8.759, -10.734], [-3.022, 2.967, -10.748], [-1.512, 5.858, -10.05], [1.524, 5.866, -10.061], [-4.548, 5.871, -10.066], [0.005, 0.062, -9.015], [0.01, 5.878, -9.007], [-3.033, 5.889, -9.007], [0.012, 2.92, -8.856], [-3.043, 2.906, -8.844], [-3.032, 8.732, -8.839], [-1.512, 2.946, -7.831], [1.521, 2.945, -7.815], [-1.514, 8.758, -7.805], [-3.034, 5.764, -7.052], [0.004, 5.763, -7.052], [-3.036, 11.574, -7.055], [-1.515, 4.56, -6.976], [1.524, 4.562, -6.967], [-4.554, 4.566, -6.962], [1.524, 7.158, -6.875], [-4.556, 7.156, -6.87], [-1.518, 7.155, -6.868], [-3.035, 5.969, -5.044], [0.0, 0.162, -5.044], [0.002, 5.969, -5.045], [-3.038, 8.578, -4.931], [0.0, 2.77, -4.931], [0.0, 8.578, -4.931], [-1.519, 7.369, -4.864], [-4.557, 7.369, -4.864], [-1.519, 1.561, -4.864], [-3.038, 4.38, -4.054], [-3.038, 10.188, -4.054], [0.0, 4.38, -4.054], [-1.519, 4.423, -3.02], [-4.557, 4.423, -3.02], [1.519, 4.423, -3.02], [-1.519, 7.234, -2.931], [-4.557, 7.234, -2.931], [1.519, 7.234, -2.931], [0.0, 7.276, -1.897], [-3.038, 7.276, -1.897], [0.0, 1.469, -1.897], [-1.519, 4.288, -1.087], [-1.519, 10.096, -1.087], [1.519, 4.288, -1.087], [0.0, 3.079, -1.02], [-3.038, 3.079, -1.02], [-3.038, 8.886, -1.02], [0.0, 5.69, -0.913], [-3.038, 5.69, -0.913], [-3.038, 11.498, -0.913], [-1.519, 4.504, 0.913], [-4.557, 4.504, 0.913], [1.519, 4.504, 0.913], [-1.519, 7.116, 1.02], [-4.557, 7.116, 1.02], [1.519, 7.116, 1.02], [0.0, 5.907, 1.087], [-3.038, 5.907, 1.087], [0.0, 0.099, 1.087], [-1.519, 2.918, 1.897], [-1.519, 8.726, 1.897], [1.519, 2.918, 1.897], [0.0, 2.961, 2.931], [-3.038, 2.961, 2.931], [-3.038, 8.769, 2.931], [0.0, 5.772, 3.02], [-3.038, 5.772, 3.02], [-3.038, 11.58, 3.02], [1.519, 5.814, 4.054], [-1.519, 5.814, 4.054], [-4.557, 5.814, 4.054], [0.0, 2.826, 4.864], [0.0, 8.634, 4.864], [-3.038, 8.634, 4.864], [-4.557, 7.424, 4.931], [-1.519, 1.616, 4.931], [-1.519, 7.424, 4.931], [1.522, 4.226, 5.037], [-1.52, 4.225, 5.037], [-1.531, 10.034, 5.037], [-3.048, 3.056, 6.85], [-3.053, 8.841, 6.874], [0.008, 3.029, 6.875], [-0.007, 5.629, 6.939], [-3.056, 5.642, 6.975], [-3.036, 11.454, 6.997], [-1.525, 4.434, 7.048], [1.517, 4.432, 7.047], [-4.57, 4.438, 7.05], [-0.016, 7.254, 7.76], [-3.1, 7.249, 7.856], [0.047, 1.448, 7.891], [1.49, 7.306, 8.793], [-1.53, 7.287, 8.805], [-4.546, 7.286, 8.986], [1.494, 4.28, 8.993], [-1.519, 4.348, 8.996], [-1.528, 10.112, 9.003], [-3.061, 10.099, 10.026], [-0.008, 4.335, 10.057], [-3.04, 4.365, 10.039], [1.496, 7.294, 10.672], [-1.516, 7.258, 10.677], [-0.141, 0.145, 10.805], [-0.018, 8.516, 10.894], [-2.983, 5.995, 10.956], [-0.024, 5.979, 10.977], [-0.035, 2.736, 11.005], [-4.658, 7.114, 11.094], [-2.918, 8.603, 11.187], [-5.527, 6.179, 13.539], [-2.331, 9.252, 13.451], [0.706, 6.289, 13.569], [-2.594, 3.152, 13.681], [-2.957, 5.714, 13.821], [0.008, 2.938, 13.809], [1.843, 4.448, 15.017], [-1.297, 7.348, 15.01], [-5.6, 6.082, 16.361], [-2.578, 3.158, 16.396], [-2.857, 5.847, 16.632], [0.192, 2.94, 16.596], [-3.174, 8.485, 16.862], [-0.131, 5.592, 16.828], [-1.425, 1.404, 18.134], [-4.463, 4.295, 18.113], [-2.74, 5.901, 19.436], [0.32, 2.989, 19.419], [0.011, 5.656, 19.608], [-3.016, 8.573, 19.65], [-0.302, 8.316, 19.89], [-3.306, 11.224, 19.864], [-4.593, 7.016, 21.151], [-1.58, 4.109, 21.13], [0.198, 5.744, 22.391], [-2.821, 8.636, 22.467]]}}, {"contact_face": "(10-11)", "contact_strains_percent": [2.4, -4.5], "area_angstrom2": 52.9, "formula": "Ga48O72Pt16Sn20", "electron_barrier_eV": 0.23, "hole_barrier_eV": 3.95, "interface_energy_J_per_m2": 1.58, "rough_electron_barriers_at_the_semiconductors_upper_and_lower_faces_from_the_field_in_its_middle_eV": [0.35, 0.11], "k_mesh": [4, 4, 1], "largest_force_eV_per_angstrom": 0.064, "relaxation_settled": true, "thickest_mixed_layer_angstrom": 0.0, "contact_atoms": 36, "contact_atoms_over_3.6_angstrom_from_the_semiconductors": 26, "structure_from_the_learned_potential": {"lattice_angstrom": [[3.038, 5.808, 0.0], [-6.077, 5.808, 0.0], [-0.897, -0.552, 39.222]], "species": ["Sn", "Sn", "Pt", "Pt", "Pt", "Pt", "Sn", "Sn", "Sn", "Sn", "O", "O", "O", "O", "O", "O", "Ga", "Ga", "Ga", "Ga", "Ga", "Ga", "O", "O", "O", "O", "O", "O", "Ga", "Ga", "Ga", "Ga", "Ga", "Ga", "O", "O", "O", "O", "O", "O", "O", "O", "O", "O", "O", "O", "Ga", "Ga", "Ga", "Ga", "Ga", "Ga", "O", "O", "O", "O", "O", "O", "Ga", "Ga", "Ga", "Ga", "Ga", "Ga", "O", "O", "O", "O", "O", "O", "O", "O", "O", "O", "O", "O", "Ga", "Ga", "Ga", "Ga", "Ga", "Ga", "O", "O", "O", "O", "O", "O", "Ga", "Ga", "Ga", "Ga", "Ga", "Ga", "O", "O", "O", "O", "O", "O", "O", "O", "O", "O", "O", "O", "Ga", "Ga", "Ga", "Ga", "Ga", "Ga", "O", "O", "O", "O", "O", "O", "Ga", "Ga", "Ga", "Ga", "Ga", "O", "O", "O", "O", "O", "Ga", "O", "Pt", "Sn", "Sn", "Pt", "Sn", "Sn", "Pt", "Pt", "Sn", "Sn", "Pt", "Pt", "Sn", "Sn", "Pt", "Pt", "Sn", "Sn", "Pt", "Pt", "Sn", "Sn", "Pt", "Pt", "Sn", "Sn"], "cartesian_positions_angstrom": [[-4.745, 6.995, -16.341], [-1.688, 4.1, -16.314], [1.067, 3.885, -16.53], [-1.96, 6.783, -16.49], [2.722, 5.447, -14.88], [-0.31, 8.38, -14.84], [1.389, 3.375, -13.851], [-2.479, 7.183, -13.822], [-4.165, 4.772, -13.596], [-1.153, 1.784, -13.605], [-1.522, 1.647, -11.104], [-1.509, 10.052, -11.093], [-1.519, 7.495, -11.015], [-4.566, 7.487, -10.998], [-1.526, 4.19, -10.995], [1.534, 4.212, -11.002], [0.013, 2.968, -10.745], [-3.038, 2.941, -10.741], [-3.051, 8.732, -10.74], [-4.556, 5.862, -10.075], [1.524, 5.845, -10.088], [-1.518, 5.842, -10.088], [-0.001, 0.053, -9.056], [-3.036, 5.856, -9.054], [0.005, 5.877, -9.063], [-0.006, 2.9, -8.865], [-3.039, 2.908, -8.866], [-3.03, 8.733, -8.864], [1.518, 2.942, -7.82], [-1.519, 2.944, -7.81], [-1.517, 8.75, -7.806], [-3.039, 11.574, -7.054], [0.002, 5.768, -7.056], [-3.038, 5.768, -7.054], [1.518, 4.568, -7.014], [-1.517, 4.571, -7.012], [-4.556, 4.569, -7.006], [1.519, 7.151, -6.901], [-4.555, 7.151, -6.906], [-1.518, 7.149, -6.901], [-3.038, 5.963, -5.073], [0.001, 0.154, -5.074], [0.001, 5.962, -5.073], [-3.038, 8.578, -4.931], [0.0, 2.77, -4.931], [0.0, 8.578, -4.931], [-1.519, 7.369, -4.864], [-4.557, 7.369, -4.864], [-1.519, 1.561, -4.864], [-3.038, 4.38, -4.054], [-3.038, 10.188, -4.054], [0.0, 4.38, -4.054], [-1.519, 4.423, -3.02], [-4.557, 4.423, -3.02], [1.519, 4.423, -3.02], [-1.519, 7.234, -2.931], [-4.557, 7.234, -2.931], [1.519, 7.234, -2.931], [0.0, 7.276, -1.897], [-3.038, 7.276, -1.897], [0.0, 1.469, -1.897], [-1.519, 4.288, -1.087], [-1.519, 10.096, -1.087], [1.519, 4.288, -1.087], [0.0, 3.079, -1.02], [-3.038, 3.079, -1.02], [-3.038, 8.886, -1.02], [0.0, 5.69, -0.913], [-3.038, 5.69, -0.913], [-3.038, 11.498, -0.913], [-1.519, 4.504, 0.913], [-4.557, 4.504, 0.913], [1.519, 4.504, 0.913], [-1.519, 7.116, 1.02], [-4.557, 7.116, 1.02], [1.519, 7.116, 1.02], [0.0, 5.907, 1.087], [-3.038, 5.907, 1.087], [0.0, 0.099, 1.087], [-1.519, 2.918, 1.897], [-1.519, 8.726, 1.897], [1.519, 2.918, 1.897], [0.0, 2.961, 2.931], [-3.038, 2.961, 2.931], [-3.038, 8.769, 2.931], [0.0, 5.772, 3.02], [-3.038, 5.772, 3.02], [-3.038, 11.58, 3.02], [1.519, 5.814, 4.054], [-1.519, 5.814, 4.054], [-4.557, 5.814, 4.054], [0.0, 2.826, 4.864], [0.0, 8.634, 4.864], [-3.038, 8.634, 4.864], [-4.557, 7.424, 4.931], [-1.519, 1.616, 4.931], [-1.519, 7.424, 4.931], [1.513, 4.233, 5.073], [-1.513, 4.232, 5.069], [-1.519, 10.041, 5.072], [-3.036, 8.863, 6.888], [-3.027, 3.041, 6.908], [-0.014, 3.041, 6.917], [-3.036, 5.62, 6.99], [0.005, 5.641, 7.024], [-3.049, 11.455, 7.022], [-4.566, 4.44, 7.048], [1.517, 4.44, 7.045], [-1.513, 4.43, 7.046], [-3.03, 7.251, 7.771], [0.038, 7.264, 7.852], [-0.044, 1.454, 7.871], [-4.54, 7.285, 8.825], [-1.521, 7.283, 8.846], [1.503, 7.272, 8.986], [-1.529, 10.114, 9.04], [1.528, 4.35, 9.035], [-1.521, 4.345, 9.045], [0.01, 4.389, 10.047], [-3.043, 10.157, 10.075], [-3.046, 4.334, 10.064], [-1.534, 7.262, 10.708], [-4.562, 7.22, 10.687], [0.086, 2.743, 10.912], [-3.034, 5.998, 10.934], [0.015, 0.159, 11.005], [-0.054, 8.513, 11.014], [-3.044, 8.537, 11.076], [-1.472, 1.523, 10.969], [-0.062, 5.936, 11.162], [-0.435, 2.539, 13.537], [-0.666, 5.245, 13.469], [-3.707, 8.189, 13.578], [-3.392, 5.53, 13.69], [0.04, 8.78, 13.843], [3.129, 5.804, 13.866], [1.306, 4.293, 15.01], [-1.658, 7.197, 15.021], [-0.425, 2.641, 16.34], [-3.441, 5.56, 16.402], [-0.122, 8.686, 16.694], [2.893, 5.775, 16.684], [-2.854, 8.927, 16.853], [0.171, 6.026, 16.845], [-1.552, 4.443, 18.152], [-4.6, 7.346, 18.145], [2.754, 5.78, 19.451], [-0.275, 8.684, 19.461], [0.028, 6.011, 19.673], [-3.011, 8.919, 19.666], [0.344, 3.35, 19.886], [-2.679, 6.264, 19.901], [-1.406, 10.503, 21.155], [1.613, 7.586, 21.165], [-0.129, 5.995, 22.54], [-3.149, 8.903, 22.481]]}, "structure_relaxed_in_r2scan": {"lattice_angstrom": [[3.038, 5.808, 0.0], [-6.077, 5.808, 0.0], [-0.949, -0.693, 39.21]], "species": ["Sn", "Sn", "Pt", "Pt", "Pt", "Pt", "Sn", "Sn", "Sn", "Sn", "O", "O", "O", "O", "O", "O", "Ga", "Ga", "Ga", "Ga", "Ga", "Ga", "O", "O", "O", "O", "O", "O", "Ga", "Ga", "Ga", "Ga", "Ga", "Ga", "O", "O", "O", "O", "O", "O", "O", "O", "O", "O", "O", "O", "Ga", "Ga", "Ga", "Ga", "Ga", "Ga", "O", "O", "O", "O", "O", "O", "Ga", "Ga", "Ga", "Ga", "Ga", "Ga", "O", "O", "O", "O", "O", "O", "O", "O", "O", "O", "O", "O", "Ga", "Ga", "Ga", "Ga", "Ga", "Ga", "O", "O", "O", "O", "O", "O", "Ga", "Ga", "Ga", "Ga", "Ga", "Ga", "O", "O", "O", "O", "O", "O", "O", "O", "O", "O", "O", "O", "Ga", "Ga", "Ga", "Ga", "Ga", "Ga", "O", "O", "O", "O", "O", "O", "Ga", "Ga", "Ga", "Ga", "Ga", "O", "O", "O", "O", "O", "Ga", "O", "Pt", "Sn", "Sn", "Pt", "Sn", "Sn", "Pt", "Pt", "Sn", "Sn", "Pt", "Pt", "Sn", "Sn", "Pt", "Pt", "Sn", "Sn", "Pt", "Pt", "Sn", "Sn", "Pt", "Pt", "Sn", "Sn"], "cartesian_positions_angstrom": [[-4.72, 7.046, -16.382], [-1.672, 4.15, -16.311], [1.089, 3.947, -16.501], [-1.932, 6.839, -16.471], [2.782, 5.495, -14.906], [-0.263, 8.413, -14.822], [1.406, 3.464, -13.845], [-2.478, 7.267, -13.831], [-4.099, 4.825, -13.631], [-1.116, 1.799, -13.609], [-1.54, 1.634, -11.036], [-1.52, 10.02, -11.009], [-1.522, 7.473, -10.962], [-4.57, 7.468, -10.932], [-1.536, 4.179, -10.941], [1.53, 4.202, -10.946], [0.007, 2.947, -10.771], [-3.047, 2.924, -10.736], [-3.054, 8.716, -10.748], [-4.564, 5.839, -10.052], [1.516, 5.832, -10.061], [-1.527, 5.827, -10.067], [-0.009, 0.045, -9.008], [-3.043, 5.844, -9.008], [-0.005, 5.862, -9.016], [-0.013, 2.901, -8.856], [-3.044, 2.9, -8.84], [-3.034, 8.722, -8.843], [1.511, 2.936, -7.831], [-1.521, 2.941, -7.816], [-1.523, 8.745, -7.806], [-3.043, 11.562, -7.052], [-0.002, 5.756, -7.055], [-3.042, 5.756, -7.052], [1.513, 4.55, -6.972], [-1.521, 4.554, -6.964], [-4.56, 4.554, -6.96], [1.516, 7.149, -6.871], [-4.56, 7.15, -6.875], [-1.521, 7.146, -6.868], [-3.041, 5.968, -5.044], [-0.002, 0.16, -5.046], [-0.0, 5.968, -5.045], [-3.038, 8.578, -4.931], [0.0, 2.77, -4.931], [0.0, 8.578, -4.931], [-1.519, 7.369, -4.864], [-4.557, 7.369, -4.864], [-1.519, 1.561, -4.864], [-3.038, 4.38, -4.054], [-3.038, 10.188, -4.054], [0.0, 4.38, -4.054], [-1.519, 4.423, -3.02], [-4.557, 4.423, -3.02], [1.519, 4.423, -3.02], [-1.519, 7.234, -2.931], [-4.557, 7.234, -2.931], [1.519, 7.234, -2.931], [0.0, 7.276, -1.897], [-3.038, 7.276, -1.897], [0.0, 1.469, -1.897], [-1.519, 4.288, -1.087], [-1.519, 10.096, -1.087], [1.519, 4.288, -1.087], [0.0, 3.079, -1.02], [-3.038, 3.079, -1.02], [-3.038, 8.886, -1.02], [0.0, 5.69, -0.913], [-3.038, 5.69, -0.913], [-3.038, 11.498, -0.913], [-1.519, 4.504, 0.913], [-4.557, 4.504, 0.913], [1.519, 4.504, 0.913], [-1.519, 7.116, 1.02], [-4.557, 7.116, 1.02], [1.519, 7.116, 1.02], [0.0, 5.907, 1.087], [-3.038, 5.907, 1.087], [0.0, 0.099, 1.087], [-1.519, 2.918, 1.897], [-1.519, 8.726, 1.897], [1.519, 2.918, 1.897], [0.0, 2.961, 2.931], [-3.038, 2.961, 2.931], [-3.038, 8.769, 2.931], [0.0, 5.772, 3.02], [-3.038, 5.772, 3.02], [-3.038, 11.58, 3.02], [1.519, 5.814, 4.054], [-1.519, 5.814, 4.054], [-4.557, 5.814, 4.054], [0.0, 2.826, 4.864], [0.0, 8.634, 4.864], [-3.038, 8.634, 4.864], [-4.557, 7.424, 4.931], [-1.519, 1.616, 4.931], [-1.519, 7.424, 4.931], [1.518, 4.225, 5.038], [-1.508, 4.224, 5.032], [-1.516, 10.034, 5.037], [-3.03, 8.865, 6.854], [-3.018, 3.042, 6.871], [-0.006, 3.041, 6.884], [-3.024, 5.629, 6.926], [0.018, 5.653, 6.967], [-3.039, 11.472, 6.97], [-4.556, 4.452, 7.046], [1.528, 4.45, 7.046], [-1.501, 4.436, 7.045], [-3.018, 7.248, 7.758], [0.062, 7.263, 7.85], [-0.041, 1.455, 7.885], [-4.525, 7.277, 8.792], [-1.505, 7.283, 8.802], [1.512, 7.278, 8.978], [-1.514, 10.129, 8.993], [1.545, 4.376, 8.994], [-1.506, 4.356, 9.001], [0.025, 4.405, 10.028], [-3.025, 10.169, 10.054], [-3.032, 4.336, 10.039], [-1.516, 7.264, 10.676], [-4.534, 7.227, 10.672], [0.135, 2.754, 10.837], [-3.014, 6.006, 10.864], [0.038, 0.166, 10.976], [-0.051, 8.527, 10.98], [-3.012, 8.538, 11.004], [-1.426, 1.579, 11.071], [-0.094, 5.929, 11.15], [-0.522, 2.546, 13.556], [-0.688, 5.278, 13.474], [-3.716, 8.245, 13.572], [-3.459, 5.574, 13.686], [-0.056, 8.817, 13.821], [3.054, 5.788, 13.821], [1.224, 4.275, 15.029], [-1.72, 7.19, 15.022], [-0.452, 2.642, 16.367], [-3.471, 5.568, 16.405], [-0.156, 8.687, 16.641], [2.874, 5.785, 16.604], [-2.881, 8.942, 16.843], [0.163, 6.049, 16.871], [-1.586, 4.429, 18.122], [-4.626, 7.323, 18.144], [2.745, 5.736, 19.427], [-0.27, 8.633, 19.446], [0.005, 5.961, 19.659], [-3.022, 8.877, 19.621], [0.296, 3.31, 19.876], [-2.71, 6.218, 19.898], [-1.431, 10.426, 21.139], [1.583, 7.517, 21.161], [-0.19, 5.897, 22.476], [-3.208, 8.792, 22.404]]}}, {"contact_face": "(10-10)", "contact_strains_percent": [6.0, -2.1], "area_angstrom2": 70.6, "formula": "Ga64O96Pt24Sn24", "electron_barrier_eV": 0.79, "hole_barrier_eV": 3.4, "interface_energy_J_per_m2": 1.32, "k_mesh": [6, 2, 1], "largest_force_eV_per_angstrom": 0.078, "relaxation_settled": true, "thickest_mixed_layer_angstrom": 0.0, "contact_atoms": 48, "contact_atoms_over_3.6_angstrom_from_the_semiconductors": 36, "structure_from_the_learned_potential": {"lattice_angstrom": [[0.0, 5.808, 0.0], [-12.153, 0.0, 0.0], [-0.537, 1.393, 39.09]], "species": ["Sn", "Sn", "Sn", "Pt", "Pt", "Pt", "Pt", "Pt", "Pt", "Sn", "Sn", "Sn", "Ga", "O", "O", "O", "O", "O", "O", "O", "O", "Ga", "Ga", "Ga", "Ga", "Ga", "Ga", "Ga", "O", "O", "O", "O", "O", "O", "O", "O", "Ga", "Ga", "Ga", "Ga", "Ga", "Ga", "Ga", "Ga", "O", "O", "O", "O", "O", "O", "O", "O", "O", "O", "O", "O", "O", "O", "O", "O", "Ga", "Ga", "Ga", "Ga", "Ga", "Ga", "Ga", "Ga", "O", "O", "O", "O", "O", "O", "O", "O", "Ga", "Ga", "Ga", "Ga", "Ga", "Ga", "Ga", "Ga", "O", "O", "O", "O", "O", "O", "O", "O", "O", "O", "O", "O", "O", "O", "O", "O", "Ga", "Ga", "Ga", "Ga", "Ga", "Ga", "Ga", "Ga", "O", "O", "O", "O", "O", "O", "O", "O", "Ga", "Ga", "Ga", "Ga", "Ga", "Ga", "Ga", "Ga", "O", "O", "O", "O", "O", "O", "O", "O", "O", "O", "O", "O", "O", "O", "O", "O", "Ga", "Ga", "Ga", "Ga", "Ga", "Ga", "Ga", "Ga", "O", "O", "O", "O", "O", "O", "O", "O", "Ga", "Ga", "Ga", "Ga", "Ga", "Ga", "Ga", "O", "O", "O", "O", "O", "O", "O", "O", "Ga", "Sn", "Sn", "Sn", "Pt", "Pt", "Pt", "Pt", "Pt", "Pt", "Sn", "Sn", "Sn", "Sn", "Sn", "Sn", "Pt", "Pt", "Pt", "Pt", "Pt", "Pt", "Sn", "Sn", "Sn", "Sn", "Sn", "Sn", "Pt", "Pt", "Pt", "Pt", "Pt", "Pt", "Sn", "Sn", "Sn"], "cartesian_positions_angstrom": [[-7.096, 1.92, -15.439], [-11.109, 1.917, -15.448], [-3.027, 1.909, -15.437], [-0.99, 0.494, -14.327], [-5.062, 0.495, -14.318], [-5.064, 3.343, -14.335], [-0.989, 3.342, -14.341], [-9.109, 3.361, -14.199], [-9.105, 0.506, -14.192], [-3.022, 4.832, -13.327], [-11.144, 4.835, -13.297], [-7.066, 4.833, -13.296], [-9.113, 2.043, -12.076], [-11.069, 4.441, -11.244], [-7.159, 4.441, -11.242], [-10.727, 1.625, -11.141], [-7.5, 1.625, -11.139], [-1.534, 1.651, -10.985], [-4.541, 1.648, -10.985], [-4.446, 4.194, -10.987], [-1.632, 4.196, -10.992], [-0.048, 2.92, -10.749], [-6.027, 2.92, -10.746], [-3.04, 2.863, -10.632], [-10.675, 0.066, -10.073], [-7.552, 0.065, -10.072], [-4.549, 0.013, -10.048], [-1.526, 0.014, -10.05], [-9.114, -0.03, -9.142], [-0.011, 0.082, -9.015], [-6.063, 0.082, -9.013], [-3.036, 0.069, -9.004], [-9.115, 2.856, -8.946], [-12.145, 2.939, -8.879], [-6.085, 2.938, -8.877], [-3.038, 2.902, -8.771], [-7.671, 2.936, -7.889], [-10.559, 2.936, -7.889], [-4.592, 2.943, -7.776], [-1.484, 2.943, -7.776], [-9.115, 5.759, -7.065], [-3.038, 5.76, -7.039], [-12.131, 5.762, -7.037], [-6.099, 5.762, -7.037], [-7.603, 4.556, -7.016], [-10.626, 4.557, -7.016], [-4.57, 4.57, -6.972], [-1.505, 4.57, -6.972], [-10.632, 1.34, -6.902], [-7.597, 1.34, -6.902], [-1.506, 1.34, -6.873], [-4.569, 1.34, -6.872], [-3.038, 0.156, -5.056], [0.007, 0.156, -5.051], [-9.114, 0.154, -5.062], [-6.083, 0.156, -5.051], [-3.038, 2.77, -4.931], [0.0, 2.77, -4.931], [-9.115, 2.77, -4.931], [-6.076, 2.77, -4.931], [-1.519, 1.561, -4.864], [-10.634, 1.561, -4.864], [-7.596, 1.561, -4.864], [-4.557, 1.561, -4.864], [-3.038, 4.38, -4.054], [0.0, 4.38, -4.054], [-9.115, 4.38, -4.054], [-6.076, 4.38, -4.054], [-1.519, 4.423, -3.02], [-10.634, 4.423, -3.02], [-7.596, 4.423, -3.02], [-4.557, 4.423, -3.02], [-1.519, 1.426, -2.931], [-10.634, 1.426, -2.931], [-7.596, 1.426, -2.931], [-4.557, 1.426, -2.931], [0.0, 1.469, -1.897], [-9.115, 1.469, -1.897], [-6.076, 1.469, -1.897], [-3.038, 1.469, -1.897], [-1.519, 4.288, -1.087], [-10.634, 4.288, -1.087], [-7.596, 4.288, -1.087], [-4.557, 4.288, -1.087], [0.0, 3.079, -1.02], [-9.115, 3.079, -1.02], [-6.076, 3.079, -1.02], [-3.038, 3.079, -1.02], [0.0, 5.69, -0.913], [-9.115, 5.69, -0.913], [-6.076, 5.69, -0.913], [-3.038, 5.69, -0.913], [-1.519, 4.504, 0.913], [-10.634, 4.504, 0.913], [-7.596, 4.504, 0.913], [-4.557, 4.504, 0.913], [-1.519, 1.308, 1.02], [-10.634, 1.308, 1.02], [-7.596, 1.308, 1.02], [-4.557, 1.308, 1.02], [0.0, 0.099, 1.087], [-9.115, 0.099, 1.087], [-6.076, 0.099, 1.087], [-3.038, 0.099, 1.087], [-1.519, 2.918, 1.897], [-10.634, 2.918, 1.897], [-7.596, 2.918, 1.897], [-4.557, 2.918, 1.897], [0.0, 2.961, 2.931], [-9.115, 2.961, 2.931], [-6.076, 2.961, 2.931], [-3.038, 2.961, 2.931], [0.0, 5.772, 3.02], [-9.115, 5.772, 3.02], [-6.076, 5.772, 3.02], [-3.038, 5.772, 3.02], [-10.634, 0.006, 4.054], [-7.596, 0.006, 4.054], [-4.557, 0.006, 4.054], [-1.519, 0.006, 4.054], [0.0, 2.826, 4.864], [-9.115, 2.826, 4.864], [-6.076, 2.826, 4.864], [-3.038, 2.826, 4.864], [-10.634, 1.616, 4.931], [-7.596, 1.616, 4.931], [-4.557, 1.616, 4.931], [-1.519, 1.616, 4.931], [-10.626, 4.231, 5.052], [-7.595, 4.235, 5.064], [-4.565, 4.231, 5.053], [-1.519, 4.23, 5.055], [-12.143, 3.049, 6.875], [-3.048, 3.049, 6.876], [-6.077, 3.043, 6.899], [-9.113, 3.043, 6.898], [-12.138, 5.628, 6.962], [-3.055, 5.628, 6.964], [-9.105, 5.634, 7.036], [-6.087, 5.634, 7.039], [-1.52, 4.442, 7.037], [-10.613, 4.435, 7.037], [-4.581, 4.434, 7.037], [-7.596, 4.427, 7.069], [-12.116, 1.442, 7.774], [-3.072, 1.443, 7.775], [-9.036, 1.455, 7.895], [-6.151, 1.456, 7.897], [-1.518, 1.46, 8.771], [-10.626, 1.491, 8.878], [-4.561, 1.493, 8.881], [-7.594, 1.506, 8.957], [-1.52, 4.332, 9.003], [-10.648, 4.333, 9.014], [-4.544, 4.334, 9.016], [-7.597, 4.302, 9.136], [-3.03, 4.311, 10.052], [-0.009, 4.309, 10.05], [-6.035, 4.362, 10.07], [-9.158, 4.362, 10.07], [-1.517, 1.366, 10.631], [-10.682, 1.422, 10.746], [-4.509, 1.423, 10.749], [-0.015, 0.147, 10.962], [-3.021, 0.15, 10.964], [-0.114, 2.693, 11.013], [-2.92, 2.699, 11.022], [-5.985, 0.127, 11.121], [-9.207, 0.126, 11.119], [-5.644, 2.939, 11.25], [-9.55, 2.938, 11.25], [-7.597, 0.546, 12.065], [-5.563, 3.339, 13.3], [-9.644, 3.339, 13.299], [-1.535, 3.33, 13.322], [-7.605, 4.817, 14.188], [-7.605, 1.86, 14.19], [-11.651, 1.842, 14.34], [-3.569, 1.84, 14.348], [-3.564, 4.8, 14.333], [-11.651, 4.798, 14.326], [-1.529, 0.407, 15.441], [-9.613, 0.419, 15.439], [-5.601, 0.415, 15.448], [-3.561, 3.328, 16.638], [-7.606, 3.3, 16.573], [-11.654, 3.327, 16.632], [-5.584, 1.858, 17.786], [-9.633, 1.861, 17.781], [-1.533, 1.858, 17.775], [-5.608, 4.761, 17.781], [-9.613, 4.764, 17.772], [-1.532, 4.767, 17.793], [-3.562, 0.399, 18.965], [-7.61, 0.418, 18.969], [-11.65, 0.406, 18.958], [-5.592, 3.31, 20.133], [-9.633, 3.321, 20.124], [-1.53, 3.303, 20.128], [-7.632, 1.857, 21.317], [-11.641, 1.854, 21.307], [-3.562, 1.86, 21.299], [-7.612, 4.762, 21.308], [-11.666, 4.761, 21.302], [-3.562, 4.76, 21.318], [-5.589, 0.42, 22.465], [-9.638, 0.393, 22.514], [-1.529, 0.42, 22.458]]}, "structure_relaxed_in_r2scan": {"lattice_angstrom": [[0.0, 5.808, 0.0], [-12.153, 0.0, 0.0], [-0.531, 1.39, 39.18]], "species": ["Sn", "Sn", "Sn", "Pt", "Pt", "Pt", "Pt", "Pt", "Pt", "Sn", "Sn", "Sn", "Ga", "O", "O", "O", "O", "O", "O", "O", "O", "Ga", "Ga", "Ga", "Ga", "Ga", "Ga", "Ga", "O", "O", "O", "O", "O", "O", "O", "O", "Ga", "Ga", "Ga", "Ga", "Ga", "Ga", "Ga", "Ga", "O", "O", "O", "O", "O", "O", "O", "O", "O", "O", "O", "O", "O", "O", "O", "O", "Ga", "Ga", "Ga", "Ga", "Ga", "Ga", "Ga", "Ga", "O", "O", "O", "O", "O", "O", "O", "O", "Ga", "Ga", "Ga", "Ga", "Ga", "Ga", "Ga", "Ga", "O", "O", "O", "O", "O", "O", "O", "O", "O", "O", "O", "O", "O", "O", "O", "O", "Ga", "Ga", "Ga", "Ga", "Ga", "Ga", "Ga", "Ga", "O", "O", "O", "O", "O", "O", "O", "O", "Ga", "Ga", "Ga", "Ga", "Ga", "Ga", "Ga", "Ga", "O", "O", "O", "O", "O", "O", "O", "O", "O", "O", "O", "O", "O", "O", "O", "O", "Ga", "Ga", "Ga", "Ga", "Ga", "Ga", "Ga", "Ga", "O", "O", "O", "O", "O", "O", "O", "O", "Ga", "Ga", "Ga", "Ga", "Ga", "Ga", "Ga", "O", "O", "O", "O", "O", "O", "O", "O", "Ga", "Sn", "Sn", "Sn", "Pt", "Pt", "Pt", "Pt", "Pt", "Pt", "Sn", "Sn", "Sn", "Sn", "Sn", "Sn", "Pt", "Pt", "Pt", "Pt", "Pt", "Pt", "Sn", "Sn", "Sn", "Sn", "Sn", "Sn", "Pt", "Pt", "Pt", "Pt", "Pt", "Pt", "Sn", "Sn", "Sn"], "cartesian_positions_angstrom": [[-7.106, 1.939, -15.504], [-11.079, 1.93, -15.5], [-3.04, 1.937, -15.441], [-0.977, 0.512, -14.39], [-5.079, 0.496, -14.383], [-5.099, 3.387, -14.388], [-0.955, 3.37, -14.403], [-9.097, 3.364, -14.19], [-9.099, 0.523, -14.182], [-3.012, 4.843, -13.442], [-11.148, 4.857, -13.308], [-7.068, 4.861, -13.289], [-9.11, 2.074, -12.064], [-11.083, 4.456, -11.246], [-7.15, 4.454, -11.232], [-10.732, 1.646, -11.111], [-7.494, 1.644, -11.104], [-1.538, 1.645, -10.945], [-4.54, 1.641, -10.945], [-4.462, 4.175, -10.93], [-1.622, 4.182, -10.943], [-0.056, 2.923, -10.738], [-6.022, 2.921, -10.727], [-3.04, 2.862, -10.63], [-10.681, 0.073, -10.073], [-7.55, 0.073, -10.064], [-4.55, 0.004, -10.034], [-1.528, 0.007, -10.037], [-9.118, -0.021, -9.122], [-0.01, 0.078, -8.994], [-6.066, 0.079, -8.989], [-3.038, 0.054, -8.98], [-9.114, 2.876, -8.924], [-12.142, 2.94, -8.86], [-6.088, 2.937, -8.851], [-3.038, 2.896, -8.757], [-7.668, 2.942, -7.877], [-10.563, 2.942, -7.881], [-4.589, 2.944, -7.774], [-1.485, 2.944, -7.778], [-9.116, 5.76, -7.068], [-3.038, 5.755, -7.037], [-12.134, 5.761, -7.038], [-6.096, 5.76, -7.035], [-7.605, 4.558, -6.989], [-10.626, 4.557, -6.991], [-4.569, 4.565, -6.945], [-1.506, 4.564, -6.947], [-10.632, 1.341, -6.886], [-7.6, 1.34, -6.884], [-1.507, 1.338, -6.857], [-4.568, 1.338, -6.856], [-3.037, 0.163, -5.037], [0.006, 0.163, -5.033], [-9.116, 0.161, -5.042], [-6.083, 0.163, -5.032], [-3.038, 2.77, -4.931], [0.0, 2.77, -4.931], [-9.115, 2.77, -4.931], [-6.076, 2.77, -4.931], [-1.519, 1.561, -4.864], [-10.634, 1.561, -4.864], [-7.596, 1.561, -4.864], [-4.557, 1.561, -4.864], [-3.038, 4.38, -4.054], [0.0, 4.38, -4.054], [-9.115, 4.38, -4.054], [-6.076, 4.38, -4.054], [-1.519, 4.423, -3.02], [-10.634, 4.423, -3.02], [-7.596, 4.423, -3.02], [-4.557, 4.423, -3.02], [-1.519, 1.426, -2.931], [-10.634, 1.426, -2.931], [-7.596, 1.426, -2.931], [-4.557, 1.426, -2.931], [0.0, 1.469, -1.897], [-9.115, 1.469, -1.897], [-6.076, 1.469, -1.897], [-3.038, 1.469, -1.897], [-1.519, 4.288, -1.087], [-10.634, 4.288, -1.087], [-7.596, 4.288, -1.087], [-4.557, 4.288, -1.087], [0.0, 3.079, -1.02], [-9.115, 3.079, -1.02], [-6.076, 3.079, -1.02], [-3.038, 3.079, -1.02], [0.0, 5.69, -0.913], [-9.115, 5.69, -0.913], [-6.076, 5.69, -0.913], [-3.038, 5.69, -0.913], [-1.519, 4.504, 0.913], [-10.634, 4.504, 0.913], [-7.596, 4.504, 0.913], [-4.557, 4.504, 0.913], [-1.519, 1.308, 1.02], [-10.634, 1.308, 1.02], [-7.596, 1.308, 1.02], [-4.557, 1.308, 1.02], [0.0, 0.099, 1.087], [-9.115, 0.099, 1.087], [-6.076, 0.099, 1.087], [-3.038, 0.099, 1.087], [-1.519, 2.918, 1.897], [-10.634, 2.918, 1.897], [-7.596, 2.918, 1.897], [-4.557, 2.918, 1.897], [0.0, 2.961, 2.931], [-9.115, 2.961, 2.931], [-6.076, 2.961, 2.931], [-3.038, 2.961, 2.931], [0.0, 5.772, 3.02], [-9.115, 5.772, 3.02], [-6.076, 5.772, 3.02], [-3.038, 5.772, 3.02], [-10.634, 0.006, 4.054], [-7.596, 0.006, 4.054], [-4.557, 0.006, 4.054], [-1.519, 0.006, 4.054], [0.0, 2.826, 4.864], [-9.115, 2.826, 4.864], [-6.076, 2.826, 4.864], [-3.038, 2.826, 4.864], [-10.634, 1.616, 4.931], [-7.596, 1.616, 4.931], [-4.557, 1.616, 4.931], [-1.519, 1.616, 4.931], [-10.626, 4.223, 5.032], [-7.595, 4.227, 5.043], [-4.565, 4.224, 5.033], [-1.52, 4.223, 5.036], [-12.145, 3.046, 6.857], [-3.048, 3.046, 6.859], [-6.076, 3.042, 6.882], [-9.113, 3.043, 6.88], [-12.139, 5.628, 6.932], [-3.054, 5.628, 6.936], [-9.102, 5.631, 7.006], [-6.087, 5.633, 7.009], [-1.52, 4.441, 7.034], [-10.614, 4.434, 7.034], [-4.577, 4.433, 7.037], [-7.594, 4.422, 7.072], [-12.121, 1.436, 7.769], [-3.073, 1.436, 7.772], [-9.041, 1.448, 7.881], [-6.149, 1.449, 7.887], [-1.52, 1.446, 8.754], [-10.626, 1.483, 8.848], [-4.565, 1.487, 8.858], [-7.597, 1.498, 8.932], [-1.519, 4.321, 8.976], [-10.645, 4.335, 8.988], [-4.546, 4.335, 8.994], [-7.593, 4.3, 9.117], [-3.028, 4.301, 10.036], [-0.008, 4.297, 10.033], [-6.03, 4.371, 10.07], [-9.16, 4.37, 10.061], [-1.517, 1.361, 10.625], [-10.688, 1.422, 10.723], [-4.502, 1.425, 10.735], [-0.016, 0.137, 10.92], [-3.02, 0.142, 10.921], [-0.098, 2.67, 10.95], [-2.932, 2.678, 10.963], [-5.98, 0.146, 11.091], [-9.216, 0.144, 11.083], [-5.63, 2.953, 11.25], [-9.558, 2.95, 11.237], [-7.602, 0.573, 12.051], [-5.566, 3.349, 13.31], [-9.644, 3.353, 13.291], [-1.549, 3.331, 13.434], [-7.613, 4.826, 14.172], [-7.616, 1.854, 14.184], [-11.614, 1.876, 14.382], [-3.605, 1.859, 14.398], [-3.582, 4.809, 14.386], [-11.636, 4.793, 14.378], [-1.519, 0.426, 15.434], [-9.607, 0.428, 15.498], [-5.634, 0.418, 15.494], [-3.56, 3.348, 16.708], [-7.612, 3.292, 16.616], [-11.664, 3.354, 16.704], [-5.571, 1.872, 17.822], [-9.66, 1.886, 17.835], [-1.528, 1.863, 17.789], [-5.609, 4.775, 17.808], [-9.614, 4.778, 17.812], [-1.533, 4.808, 17.82], [-3.566, 0.416, 19.018], [-7.617, 0.448, 18.999], [-11.642, 0.42, 19.014], [-5.602, 3.325, 20.16], [-9.627, 3.352, 20.175], [-1.525, 3.32, 20.155], [-7.63, 1.874, 21.361], [-11.635, 1.87, 21.364], [-3.558, 1.904, 21.353], [-7.584, 4.789, 21.34], [-11.673, 4.775, 21.353], [-3.563, 4.766, 21.385], [-5.579, 0.449, 22.47], [-9.632, 0.386, 22.557], [-1.53, 0.443, 22.468]]}}], "notes_on_the_results": {"notes": ["at electron barriers under 0.31 eV the Fermi level is inside r²SCAN's own conduction band, whose electrons may hold the barrier up", "the search could add or remove atoms at the chemical potentials given, as if from a reservoir, and the interface energy includes what that gained; had the two crystals been their only source, with pure elements left over, the same cells would give 1.77 J/m², or less if those elements reacted in turn", "the valence edge is the highest level on the k-mesh, without spin–orbit coupling, so the gap and the hole barrier may be a little over this method's converged values"]}, "run_times": ["structure search with the learned potential PET-MAD, 3 runs (156 to 208 atoms): 825 to 1,442 s each on 16 vCPUs (AMD EPYC).", "r²SCAN relaxation, 3 runs (156 to 208 atoms): 159 to 864 s each on 16 vCPUs (AMD EPYC, Intel Xeon).", "r²SCAN single point (156 atoms): 626 s on 16 vCPUs (AMD EPYC).", "r²SCAN single point, 2 runs (156 to 208 atoms): 213 to 227 s each on 16 vCPUs (AMD EPYC, Intel Xeon)."]}